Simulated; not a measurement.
{"step": "Rh(C2H5)(PF3)2* → Rh(C2H4)(PF3)2* + H*", "face": "Rh(111)", "about": "Part of a network of reactions for the thermal atomic layer deposition of Rh on itself. The slab was cut from the crystal at rev-vdW-DF2's lattice (a = 3.811 Å), and is 6.6 Å thick, with its lowest 50% of atoms held. In rev-vdW-DF2's tests of this slab with Cl, CO and an adatom, a finer k-mesh than the energies' moved an energy of adsorption by up to 0.01 eV (0.6%), a wider cell (where the site was the same) by 0.04 eV (2.1%), and more held layers by 0.06 eV (3.0%), where the percentages are of those energies' mean size. The clean slab has no moment in rev-vdW-DF2, but r²SCAN+rVV10 has a magnetic state that is 3 meV an atom lower, which isn't used.", "method": "Plane-wave PAW DFT in our DFT code. rev-vdW-DF2 made the structures and vibrations, from starts that learned potentials proposed, and r²SCAN+rVV10, optB88-vdW and RPBE are single points on those structures. optB88-vdW is close kin to rev-vdW-DF2, so their agreement shows little, and RPBE has no dispersion, so it binds large fragments too weakly. A star marks what is adsorbed. Each fragment is alone in its cell on a clean face, where a film that grows is crowded and rough. Energies are electronic, with no zero-point energy unless they say so. The slab is Rh100, with its lowest 50 atoms held, in a cell of 1.57 nm² by 25 Å, with a dipole correction. Its k-mesh is 2×2 shifted for structures and 3×3 for energies, which are extrapolated from a Gaussian smearing of 0.2 eV. Each energy had a search for lower electronic states. rev-vdW-DF2's also tested for a magnet, and the other methods have spin only where it found one. Wavenumbers are with the slab held still, so by the reduced mass the stretch of a bond to one of its atoms is too low, by up to about half where that atom is much the lighter. Reactants and products are each at their lowest found, and apart, from runs that aren't among those timed here. Atoms count as bonded within 1.22 times the sum of their covalent radii plus 0.1 Å, and hollows of different stacking aren't told apart.", "search": "The learned potential PET-MAD began 18 scans and 40 guesses with the bonds half made, and refined the lowest, which it also tried at 24 other places. Another learned potential climbed from 32 copies of the lowest tops. DFT tried 4 of the lowest paths, and a lower one may exist. Moves between sites and conformers are taken to be faster than the step. One calculator jumped between all these structures, which is the likely cause of any warning on its trajectory's energy.", "known_errors": ["Against 15 barriers of small molecules on Ru, Rh, Ir and NiAl, derived from measurements (three are those of functionals that match molecular beams, one of them RPBE), the mean absolute error was 0.41 eV (46% of the mean size) in rev-vdW-DF2, 0.50 (55%) in r²SCAN+rVV10, 0.35 (39%) in optB88-vdW and 0.16 (18%) in RPBE. On average rev-vdW-DF2 put the 7 from the gas 0.56 eV (77%) too low, the 5 splittings on the surface 0.29 eV (31%) too low and the 3 recombinations 0.28 eV (22%) too high. In rev-vdW-DF2, 29 differences between them of over 0.2 eV (0.87 on average) were 58% off, and 86% had the right sign. So rev-vdW-DF2 missed our pass mark (0.2 eV and 25%, with differences under 50% off and 85% right in sign). RPBE met it. Trends between faces are barely tested. No measured case had a halogen, a precursor or a large ligand, or was on Mo or a silicide.", "In all 26 whole reactions that were checked against tabulated enthalpies (of metal halides, carbonyls and RuO₄), all four methods put the way from the gaseous precursor to the film too far uphill, by a mean 1.6 to 1.9 eV a molecule (47% to 57% of the mean size). Their spread doesn't show this error, and how it's shared among the steps is unknown.", "A random 162 steps were searched again on PET-MAD alone, about three times as hard and from another seed. In rev-vdW-DF2 its top was over 0.1 eV lower (about 14% of a typical barrier) in 24, and that much higher in 11. Only 10 of the lower ones were converged saddles that lead to the products, and those were at most 0.5 eV lower.", "As a test of the program alone, VASP made r²SCAN+rVV10 single points on the same structures for 1099 steps of smaller fragments without spin. Its barriers differed from our DFT code's by a mean 0.004 eV (0.6% of their mean size), and by at most 0.03."], "outcome": "The top is a saddle that was converged on DFT's forces, with a negative curvature along its mode. DFT relaxations from its two sides gave the structures before and after it. Those could stop at 0.05 eV/Å, so either may be a shelf and no true minimum.", "top_above_the_reactants_eV": {"rev-vdW-DF2": 0.59, "r²SCAN+rVV10": 0.58, "optB88-vdW": 0.68, "RPBE": 0.85, "range": "0.27 eV, 40% of their mean size (0.10 eV without RPBE)"}, "reaction_energy_eV": {"rev-vdW-DF2": -0.28, "r²SCAN+rVV10": -0.45, "optB88-vdW": -0.19, "RPBE": 0.06, "range": "0.51 eV, 208% of their mean size (0.26 eV without RPBE)", "signs": "differ, but only by RPBE's"}, "rates": {"about": "By transition-state theory, at kT/h over the highest in free energy of the top and the two sides, with no tunnelling, diffusion or count of equivalent paths. Where two fragments meet, a constant is per site, and is to be multiplied by both coverages. The adsorbate's atoms vibrate harmonically on a rigid slab, with imaginary modes and those under 50 cm⁻¹ raised to that, which understates the entropy of what is loosely bound.", "°C": [200, 300, 400], "forward": {"rev-vdW-DF2_zero_point_change_to_the_top_eV": -0.15, "rev-vdW-DF2_prefactor_over_the_top_at_300_°C_per_s": "1.0e+12", "log10_rate_constant_per_s": {"rev-vdW-DF2": [7.3, 8.2, 8.8], "r²SCAN+rVV10": [7.4, 8.3, 8.9], "optB88-vdW": [6.3, 7.3, 8.1], "RPBE": [4.5, 5.8, 6.8], "range": [2.9, 2.5, 2.1], "range_without_RPBE": [1.1, 1.0, 0.8]}}, "backward": {"rev-vdW-DF2_zero_point_change_to_the_top_eV": -0.03, "rev-vdW-DF2_prefactor_over_the_top_at_300_°C_per_s": "1.0e+13", "log10_rate_constant_per_s": {"rev-vdW-DF2": [4.0, 5.6, 6.8], "r²SCAN+rVV10": [2.4, 4.3, 5.6], "optB88-vdW": [4.0, 5.6, 6.8], "RPBE": [4.9, 6.3, 7.4], "range": [2.5, 2.0, 1.8], "range_without_RPBE": [1.6, 1.3, 1.2]}}}, "in_rev-vdW-DF2": {"apart": {"Rh(C2H5)(PF3)2*": "Rh to 3 Rh; P to 1 Rh", "Rh(C2H4)(PF3)2*": "Rh to 3 Rh; P to 1 Rh (×2)", "H*": "H to 3 Rh"}, "along_the_path": {"before": {"eV_against_the_top_on_the_structures_mesh": -0.54, "parting_C5–H8_Å": 1.1, "bonded": "Rh to 3 Rh; P to 1 Rh"}, "top": {"eV_against_the_top_on_the_structures_mesh": 0.0, "parting_C5–H8_Å": 1.53, "bonded": "Rh to 3 Rh; C to 1 Rh; H to 1 Rh; P to 1 Rh"}, "after": {"eV_against_the_top_on_the_structures_mesh": -0.66, "parting_C5–H8_Å": 2.89, "bonded": "Rh to 4 Rh; C to 2 Rh; H to 1 Rh; H to 3 Rh; P to 1 Rh"}}, "at_the_top": {"bonds_to_the_slab_Å": {"Rh1–Rh(s)": [2.5, 2.68, 2.81], "C5–Rh(s)": [2.29], "H8–Rh(s)": [1.65], "P10–Rh(s)": [2.2]}, "own_bonds_Å": {"Rh1–C2": 2.1, "C2–C5": 1.48, "Rh1–P10": 2.5, "F9–P10": 1.61, "P10–F11": 1.63, "P10–F12": 1.59, "Rh1–P14": 2.15, "F13–P14": 1.58, "P14–F15": 1.58, "P14–F16": 1.58}, "bader_charge_e": 0.01, "bader_charges_e": {"Rh1": 0.08, "C2": -0.1, "C5": -0.12, "F9": -0.79, "P10": 2.29, "F11": -0.8, "F12": -0.8, "F13": -0.79, "P14": 2.46, "F15": -0.8, "F16": -0.8}, "work_function_eV": {"clean": 5.42, "with_it": 5.26}, "d_band_centre_of_the_bonded_atoms_when_clean_eV": -1.77, "largest_move_of_a_slab_atom_Å": 0.25, "wavenumbers_cm-1": "922i 32 39 40 52 65 75 79 112 119 129 136 170 192 197 198 219 232 267 305 312 344 358 376 417 486 494 544 618 659 745 747 786 803 820 831 937 1028 1046 1080 1201 1365 1404 1736 2891 2928 2977 3004", "structure_Å": "Rh1 0.00 0.00 2.16; C2 1.87 0.26 3.10; H3 2.24 -0.76 2.96; H4 1.69 0.48 4.16; C5 2.73 1.28 2.45; H6 2.75 2.23 3.00; H7 3.77 0.95 2.28; H8 2.16 2.23 1.40; F9 -0.80 -2.28 3.42; P10 -1.87 -1.64 2.40; F11 -2.82 -2.96 2.55; F12 -2.77 -0.81 3.40; F13 -0.86 1.31 5.00; P14 -0.80 1.54 3.44; F15 -2.26 2.11 3.24; F16 -0.02 2.91 3.47; Rh(s) -1.67 -1.21 0.25; Rh(s) 1.07 -1.23 0.03; Rh(s) -0.32 1.20 -0.01; Rh(s) 2.40 1.14 0.19"}}, "notes": ["Whatever has over nine atoms other than H is in a wider cell than the rest. Each energy is taken against its own cell's clean slab."], "run_times": ["a search for a fragment's poses with the learned potential PET-MAD (116 atoms): 1,093 s on 16 vCPUs (AMD EPYC).", "a search for a step's saddles with the learned potential PET-MAD (116 atoms): 2,343 s on 16 vCPUs (AMD EPYC).", "rev-vdW-DF2 search for a saddle and its ends in our DFT code, with the learned potential PET-MAD choosing the steps, 2 runs (116 atoms): 1,388 to 2,264 s each on 16 vCPUs (AMD EPYC).", "rev-vdW-DF2 relaxation of a slab in our DFT code (100 atoms): 59 s on 16 vCPUs (AMD EPYC).", "rev-vdW-DF2 single point on a slab in our DFT code, with a search for lower electronic states, 3 runs (100 to 116 atoms): 37 to 1,019 s each on 16 vCPUs (AMD EPYC).", "r²SCAN+rVV10 single point on a slab in our DFT code, with a search for lower electronic states, 2 runs (100 to 116 atoms): 352 to 1,472 s each on 16 vCPUs (AMD EPYC, Intel Xeon).", "optB88-vdW single point on a slab in our DFT code, with a search for lower electronic states, 2 runs (100 to 116 atoms): 75 to 235 s each on 16 vCPUs (AMD EPYC, Intel Xeon).", "RPBE single point on a slab in our DFT code, with a search for lower electronic states, 2 runs (100 to 116 atoms): 57 to 90 s each on 16 vCPUs (AMD EPYC).", "searches for saddles and their ends with a learned potential, and not DFT (116 atoms): 23 s on one shared H100.", "rev-vdW-DF2 force constants of an adsorbate by finite differences in our DFT code, 3 runs (116 atoms): 1,236 to 3,206 s each on 16 vCPUs (AMD EPYC, Intel Xeon)."]}